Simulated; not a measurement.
{"formula": "Sb8Se3S9", "space_group": "P-1", "property": "vacancy", "of": {"defect": "Se vacancy", "site": ["Se", "2i", 0.0186, 0.1958, 0.7832], "charge": 0}, "method": {"name": "r²SCAN+rVV10 supercell, relaxed in a fixed cell", "program": "dft", "known_error": "In 25 pure metals the vacancy's energy was 0.3 eV from the measured one on average and up to 1.1 eV off, and five vacancies other than O's in compounds with a gap were 0.2 to 1.1 eV too low; no alloy or metallic compound was checked, and of magnetic compounds only two oxides, whose O vacancies were 0.3 and 0.9 eV too high."}, "notes": ["It is in a supercell of 80 atoms that repeats every 12.2 Å.", "In the compound the chemical potential of Se is at most its element's, and wherever it is lower, the vacancy costs less by as much.", "Only the neutral defect was calculated, though in a crystal with a gap a charged one may cost less.", "An element's sites are numbered in the order in which the structure lists them.", "The values leave out spin–orbit coupling.", "The remaining notes are on the crystal's structure and ground state.", "The gap in r²SCAN+rVV10 is typically 20 to 30% too narrow, by our tests."], "structure": {"cell": {"a": 7.746, "b": 11.295, "c": 12.222, "alpha": 90.31, "beta": 108.35, "gamma": 90}, "sites": [["Sb", "2i", 0.0511, 0.4671, 0.3536], ["Sb", "2i", 0.113, 0.3342, 0.9701], ["Sb", "2i", 0.1396, 0.8228, 0.5312], ["Sb", "2i", 0.2049, 0.96, 0.1508], ["Sb", "2i", 0.3083, 0.0334, 0.8532], ["Sb", "2i", 0.3606, 0.168, 0.473], ["Sb", "2i", 0.3928, 0.6721, 0.0293], ["Sb", "2i", 0.4448, 0.5336, 0.6462], ["Se", "2i", 0.0186, 0.1958, 0.7832], ["Se", "2i", 0.0961, 0.8691, 0.944], ["Se", "2i", 0.2711, 0.3048, 0.2863], ["S", "2i", 0.0633, 0.0613, 0.3783], ["S", "2i", 0.1461, 0.3757, 0.5458], ["S", "2i", 0.187, 0.5591, 0.1204], ["S", "2i", 0.2284, 0.6893, 0.7044], ["S", "2i", 0.3143, 0.4431, 0.8739], ["S", "2i", 0.3492, 0.6203, 0.4515], ["S", "2i", 0.3983, 0.1231, 0.0468], ["S", "2i", 0.4345, 0.9414, 0.6212], ["S", "2i", 0.4776, 0.8063, 0.2051]], "relaxed_in": "r²SCAN+rVV10", "starting_structure": "an ordered model of a disordered alloy, made by putting other elements into a structure from the Materials Project or the Crystallography Open Database and relaxing it with the learned potential PET-OMat"}, "values": {"formation_energy_with_its_atom_put_in_its_element_eV": 1.59, "the_same_with_no_atom_moved_eV": 2.27, "element_as": "trigonal Se (space group P3_121)", "change_of_net_moment_muB": 0.0}, "ground_state": {"method": "r²SCAN+rVV10", "program": "dft", "energy_above_hull_meV_per_atom": 4, "magnetic_order": "none"}, "notes_on_the_results": {"notes": ["Of the sites that DFT relaxed, the cheapest is Se1.", "Relaxing moves the nearest atoms: 3 Sb by between 0.61 Å inwards and 0.24 Å outwards. The only distance that shortens by 0.4 Å or more, to under 3.6 Å, is Sb–Sb, from 4.12 to 3.08 Å.", "The crystal's gap in r²SCAN+rVV10 is 1.31 eV, and the vacancy leaves no level deep in it, and no free electrons or holes. Its filled levels lie in the valence band or near it, so any electrons that it frees lie that low, which doesn't rule out a deep donor.", "A learned potential (PET-OMat) gave DFT its first guesses. It also pushed the atoms around this vacancy to look for other minima, and the lowest that it reached in that way led DFT to a higher form. From the undistorted crystal, DFT reached the same energy. Also relaxed: Se3 from its first guess, 0.04 eV higher (its largest move is Sb's 0.75 Å and its shortest new contact is Sb–Sb at 3.09 Å); Se2 from its first guess, 0.04 eV higher (its largest move is Sb's 0.63 Å and its shortest new contact is Sb–Sb at 3.15 Å); Se1 from a pushed guess, 0.04 eV higher (its largest move is Sb's 0.79 Å and its shortest new contact is Sb–Sb at 3.08 Å); Se2 from a pushed guess, 0.06 eV higher; Se3 from a pushed guess, 0.07 eV higher."]}, "run_times": {"this_property": ["The learned potential PET-OMat, relaxations of a supercell with a vacancy (79 atoms, 3 defect positions): 63 s on 16 vCPUs (Intel Xeon).", "r²SCAN+rVV10 relaxation in a fixed cell, 10 runs (8 k-points): from 93 s (80 atoms, 7 steps) to 2.9 min (79 atoms, 12 steps) on 16 vCPUs (AMD EPYC), summing to 23 min.", "r²SCAN+rVV10 single point, 29 runs: from 24 s (40 atoms, 16 k-points) to 3.2 min (79 atoms, 12 k-points) on 16 vCPUs, summing to 46 min.", "Together these used 19 vCPU-hours.", "Its runs, timed or not, include those on the perfect crystal, but not any shared ones behind its element's energy."]}}